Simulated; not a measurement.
{"formula": "CsKLiBr3", "space_group": "Cmcm", "property": "spin–orbit splittings at the band edges", "method": {"name": "r²SCAN with spin–orbit coupling", "program": "dft", "known_error": "In our tests on 11 semiconductors with no atom heavier than tellurium, r²SCAN's split-off energies were typically 5% under the measured ones (in Carrier and Wei, arXiv:cond-mat/0403409), while its gaps are usually too narrow, and its spin splittings have had only one test against measurement (Sakano et al., arXiv:1205.3005)."}, "notes": ["The bands, and so the gap, were made self-consistent with spin–orbit coupling, with no atom moved.", "The crystal has an inversion, which with time reversal keeps every level twofold, so no band's spins are split.", "The remaining notes are on the crystal's structure and ground state.", "The gap of a halide in r²SCAN+rVV10 is typically 25 to 35% too narrow, by our tests."], "structure": {"cell": {"a": 4.554, "b": 15.127, "c": 12.204}, "sites": [["Cs", "4c", 0, 0.2634, 0.25], ["K", "4a", 0, 0, 0], ["Li", "4c", 0, 0.5448, 0.25], ["Br", "4c", 0, 0.9526, 0.25], ["Br", "8f", 0, 0.3636, 0.5802]], "relaxed_in": "r²SCAN+rVV10", "starting_structure": "a calculated one from the Alexandria database"}, "values": {"r²SCAN_gap_without_the_coupling_eV": 5.13, "r²SCAN_gap_with_the_coupling_eV": 5.01, "valence_top_at": "Γ", "conduction_bottom_at": "Γ", "valence_spin_splitting_meV": 0, "valence_spin_splitting_coefficient_α_eV_Å": 0, "conduction_spin_splitting_meV": 0, "conduction_spin_splitting_coefficient_α_eV_Å": 0}, "ground_state": {"method": "r²SCAN+rVV10", "program": "dft", "energy_above_hull_meV_per_atom": 28, "magnetic_order": "none"}, "notes_on_the_results": {"notes": ["Without the coupling, neither edge is a threefold level that lies clear of the other bands, so no split-off energy is given."]}, "run_times": {"this_property": ["r²SCAN single point, 2 runs (12 atoms): 6 s (24 k-points) and 10 s (96 k-points) on 4 vCPUs (AMD EPYC).", "r²SCAN single point with band energies (12 atoms, 24 k-points, bands at 49 k-points): 5 s on 16 vCPUs (AMD EPYC).", "r²SCAN single point with band energies (12 atoms, 24 k-points, bands at 4 k-points): 5 s on 4 vCPUs (AMD EPYC).", "r²SCAN+SOC single point with band energies (12 atoms, 24 k-points, with a search for the band edges over many further k-points): 13 s on 16 vCPUs (Intel Xeon).", "Together these used 6.2 vCPU-minutes."]}}